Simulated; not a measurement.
{"formula": "CsYCdSe3", "space_group": "Cmcm", "property": "Seebeck coefficient against doping and temperature", "of": {"carriers": "electrons"}, "method": {"name": "Boltzmann equation at a constant relaxation time, on r²SCAN's bands with spin–orbit coupling and without rVV10", "program": "The DFT code and BoltzTraP2 26.3.1", "known_error": "In our only tests with gaps over 1 eV in r²SCAN, on three oxides and TiCoSb, whose gaps reach 2.2 eV, it fell short of all 14 measured coefficients, typically by a third. Our checks add no k-points between the lines that a note describes, so a value can occasionally be off by several times what they show, above all where many bands cross near an edge, as in a supercell."}, "notes": ["Each mass is that of one parabolic band with as many electrons and the same conductivity or Seebeck coefficient.", "The values without an axis are for grains of all orientations side by side.", "While one sign of carrier conducts, the coefficient depends on how the relaxation time changes with energy, and not on its length. The second set of values has scattering in proportion to the density of states, which in doped crystals missed measurements by more, nearly always falling short, and sometimes had the wrong sign.", "Doping only moves the Fermi level in the static crystal's bands, which is crude at 10²¹ per cm³. Phonon drag and polarons are left out, and whether the crystal can be so doped or so heated isn't calculated.", "The remaining notes are on the crystal's structure and ground state.", "The gap in r²SCAN+rVV10 is typically 20 to 30% too narrow, by our tests."], "structure": {"cell": {"a": 4.247, "b": 15.82, "c": 11.094}, "sites": [["Cs", "4c", 0, 0.2571, 0.25], ["Y", "4a", 0, 0, 0], ["Cd", "4c", 0, 0.5431, 0.25], ["Se", "4c", 0, 0.9407, 0.25], ["Se", "8f", 0, 0.379, 0.5444]], "relaxed_in": "r²SCAN+rVV10", "starting_structure": "a measured one from the Crystallography Open Database"}, "values": {"net_doping_per_cm3": [1e+18, 1e+19, 1e+20, 1e+21], "seebeck_coefficient_microvolt_per_K": {"300 K": [-497, -302, -130, -56], "600 K": [-606, -409, -223, -95], "900 K": [-676, -478, -286, -125]}, "seebeck_coefficient_with_scattering_by_density_of_states_microvolt_per_K": {"300 K": [-434, -241, -79, -13], "600 K": [-527, -330, -145, -29], "900 K": [-588, -390, -199, -51]}, "seebeck_coefficient_by_axis_microvolt_per_K": {"a": {"300 K": [-498, -304, -136, -55], "600 K": [-613, -416, -230, -96], "900 K": [-681, -483, -291, -125]}, "b": {"300 K": [-486, -290, -101, -21], "600 K": [-554, -356, -161, -38], "900 K": [-608, -410, -216, -75]}, "c": {"300 K": [-503, -307, -129, null], "600 K": [-611, -414, -228, -103], "900 K": [-685, -487, -296, -136]}}, "conductivity_over_relaxation_time_1e18_per_ohm_m_s": {"300 K": [0.044, 0.44, 4.3, 30], "600 K": [0.039, 0.39, 3.7, 29], "900 K": [0.033, 0.33, 3.2, 26]}, "conductivity_over_relaxation_time_by_axis_1e18_per_ohm_m_s": {"a": {"300 K": [0.092, 0.92, 8.9, 71], "600 K": [0.085, 0.84, 8.2, 67], "900 K": [0.074, 0.74, 7.2, 60]}, "b": {"300 K": [0.019, 0.19, 1.7, 3.8], "600 K": [0.013, 0.13, 1.1, 3.7], "900 K": [0.0085, 0.084, 0.75, 3.4]}, "c": {"300 K": [0.021, 0.21, 2.1, null], "600 K": [0.019, 0.19, 1.8, 15], "900 K": [0.017, 0.17, 1.6, 14]}}, "fermi_level_above_the_conduction_band_bottom_eV": {"300 K": [-0.08, -0.02, 0.07, 0.25], "600 K": [-0.23, -0.11, 0.03, 0.23], "900 K": [-0.4, -0.23, -0.04, 0.2]}, "conductivity_mass_in_electron_masses": {"300 K": [0.64, 0.64, 0.66, 0.93], "600 K": [0.72, 0.73, 0.76, 0.99], "900 K": [0.85, 0.85, 0.88, 1.1]}, "seebeck_mass_in_electron_masses": {"300 K": [1.0, 1.0, 1.1, 1.9], "600 K": [1.2, 1.2, 1.3, 1.7], "900 K": [1.4, 1.4, 1.4, 1.6]}, "highest_power_factor_over_relaxation_time_1e10_W_per_m_K2_s": {"300 K": 9.7, "600 K": 26, "900 K": 41}, "doping_at_that_power_factor_per_cm3": {"300 K": 9e+20, "600 K": 7e+20, "900 K": 7e+20}, "seebeck_coefficient_at_that_power_factor_microvolt_per_K": {"300 K": -59, "600 K": -109, "900 K": -149}, "with_a_coefficient_of_at_least_100_microvolt_per_K": {"highest_power_factor_over_relaxation_time_1e10_W_per_m_K2_s": {"300 K": 7.2}, "doping_at_that_power_factor_per_cm3": {"300 K": 9e+19}, "seebeck_coefficient_at_that_power_factor_microvolt_per_K": {"300 K": -135}}, "gap_of_these_bands_eV": 2.59}, "ground_state": {"method": "r²SCAN+rVV10", "program": "dft", "energy_above_hull_meV_per_atom": 0, "magnetic_order": "none"}, "notes_on_the_results": {"notes": ["The bands have a gap of 2.59 eV, against a gap of 2.70 eV without spin–orbit coupling.", "Within 0.3 eV of their bottom, the conduction bands have minima at the zone-boundary point k = (0, 1, 0) (one valley), at Γ (one valley, 0.03 eV higher), at the zone-boundary point k = (0.5, 0.5, 0) (one valley, 0.19 eV higher) and at a point near k = (0, 0.25, 0) (2 valleys, 0.20 eV higher). Here k is in the reciprocal axes of the conventional cell. Valleys with a barrier of under 15 meV between them count as one. Where two bands cross, the interpolation can make the crossing look like a valley.", "The sums count the calculated bands' states within 1.2 eV of the band edges, with BoltzTraP2's limit on the Fermi function's argument (fd._FD_XMAX) set to 60. For the second set, our script finds the mean squared velocity at each energy in bins of 0.005 meV, on up to eight randomly shifted k-meshes.", "BoltzTraP2 interpolated the bands from 204 k-points that symmetry leaves distinct, and misses further points near the edges by about 1 meV. The crystal's lattice planes lie up to 11.1 Å apart, so each k-point near a band edge was put on a line of 12 across the zone, at right angles to those planes. As a check, the sums were repeated with lines of half as many, and with a Fourier series that is smoother from one line to the next, each time with other random shifts. That changes the given tables of Seebeck coefficients and conductivities by 5% or less, with a coefficient's size taken as at least 86 μV/K and at most 500. Any that it changes by over 5%, or doesn't give, is null, as is an axis's coefficient wherever its conductivity is. So is any mass or power factor that rests on one, or itself changes by over 10%, or whose best doping isn't settled.", "The highest power factor is sought among the dopings of 10¹⁷ to 10²¹ per cm³ that give the coefficient the carriers' own sign, and leave the Fermi level within 0.5 eV of the gap. At 300 K its coefficient is under 100 μV/K in size, so the carriers' own conduction of heat would leave a poor thermoelectric."]}, "run_times": {"this_property": ["r²SCAN single point, 2 runs (12 atoms): 15 s (24 k-points) and 19 s (120 k-points) on 4 vCPUs (AMD EPYC).", "r²SCAN single point with band energies (12 atoms, 24 k-points, bands at 49 k-points): 9 s on 16 vCPUs (Intel Xeon).", "r²SCAN single point with band energies (12 atoms, 24 k-points, bands at 8 k-points): 12 s on 4 vCPUs (AMD EPYC).", "r²SCAN+SOC single point with band energies, 3 runs (12 atoms, 24 k-points): from 24 s (bands at 28 k-points) to 54 s (bands at 47 k-points) on 16 vCPUs (Intel Xeon), summing to 1.9 min.", "r²SCAN+SOC single point with band energies (12 atoms, 24 k-points, bands at 109 k-points): 2.2 min on 16 vCPUs (Intel Xeon).", "BoltzTraP2, band interpolation and Boltzmann transport, 3 runs (12 atoms, 13 bands): from 8 s (204 irreducible k-points) to 9 s (152 irreducible k-points) on 4 vCPUs (Intel Xeon), summing to 26 s.", "BoltzTraP2, band interpolation and search for valleys (12 atoms, 13 bands, 101 irreducible k-points): 2 s on 4 vCPUs (AMD EPYC).", "Together these used 73 vCPU-minutes."]}}